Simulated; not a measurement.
{"film": "amorphous In–Ga–Zn oxide (In:Ga:Zn = 2:1:2)", "defect": "one added H", "method": "Plane-wave PAW DFT in VASP 6.6.1, with the potentials In_d, Ga_d_GW, Zn, O and H, at 450 eV, in a periodic amorphous cell of about 72 metal atoms, made self-consistent at the one k-point (¼, ¼, ¼). Each run begins with a rough one in PBEsol, which in a charged cell gives a BRMIX warning, as it starts from neutral atoms. Every run is a single point at a structure that r²SCAN relaxed in our DFT code, in a cell that a learned potential had quenched. A defect's structure is a minimum from a search about one site. It needn't be the lowest there, nor its charge the stable one. The cell has one defect for about 100 O, and a uniform background cancels any charge. Its O are matched to the perfect film's by the least movement, which also names any vacant site, and a distance from the defect is from the nearest of that site and its H. r²SCAN and LAK are meta-GGAs, and HSE06 is a screened hybrid. A hyperfine coupling, as ESR or ENDOR sees it, is between the cell's one unpaired electron and a nucleus, with the atoms at rest, scalar relativity and no spin–orbit coupling. It has an isotropic (Fermi contact) part and a dipolar one, and its principal values include both. The core's polarisation is included for O, and left out for the metals. The nuclear g-factors are 5.586 for ¹H, −0.758 for ¹⁷O, 1.231 for ¹¹⁵In, 1.344 for ⁶⁹Ga and 0.350 for ⁶⁷Zn, from PySCF's table. An atom's spin is that within its own sphere, so the atoms' spins add up to less than one, and H's small sphere holds only about 37% of a neutral H atom's. The spread is the share of the atoms over which the spin lies, by the participation ratio of their spins' sizes. The pattern's standard deviation is that in field of all the ESR lines together, resolved splittings included, from the couplings of all the cell's In, Ga and H, taken as those isotopes, over all directions, at a g of 2 and in a much greater field. It isn't one line's width, and where one nucleus gives most of it, ESR may see separate lines. In, Ga and Zn count as bonded to O within 2.65, 2.35 and 2.5 Å, and to H within 2.45, 2.2 and 2.25, and H to O within 1.3. Sites with no such form, which can be most of them, give no value. Two sites that lead to one form count once, and a quantity is over those that have it in all its methods.", "film's_making": "The film is modelled by 7 cubic, periodic and stoichiometric cells of 161 atoms, with no surface and no hydrogen of their own. A learned potential cooled each from a melt, at 10 K/ps from 1,900 to 700 K, at no pressure. 1 more of this film's cells was dropped for beginning to crystallise. r²SCAN relaxed the cells to zero pressure, though a cube keeps a shear stress of about 1 GPa, and aged them: it put a vacancy (neutral, and +2) or a proton at each O, or a hydride beside each metal atom, relaxed, undid that and relaxed again, and kept any form that was over 0.04 eV lower with no O–O or metal–metal bond. A wider search can still find lower ones. A sputtered or ALD film isn't made so, and its structure may differ.", "known_errors": "Such a form is almost never the stable one, and many sites have none. Of about 2,100, 99% lay over the mean of the two neighbouring charges in HSE06, and a neutral H atom by 1.7 to 3.2 eV. In eight small radicals in r²SCAN, each element's largest principal values were on average within 3% of those of PySCF with all electrons. In another, whose spin lies in a p orbital of O, r²SCAN's isotropic part there was 50% too large, and HSE06's 4%. At a Zn with spin in its d shell, the core's term that is left out can exceed the isotropic coupling. In six defects' cells in r²SCAN, four k-points moved the largest isotropic coupling by at most 3%, though in three the gap closed, so a larger cell, which wasn't tried, might not hold the electron so. LAK's and HSE06's values are at r²SCAN's structure, and would differ at their own. No second code has repeated a film.", "lab_check": "Against the largest principal values at ten nuclei, of interstitial Zn in ZnSe, H in CaF₂, muonium in MgO and the radicals ZnH, GaO and InO, HSE06's median miss was 5%, with eight within 30%, which passes our bars of 15% and three quarters. r²SCAN's was 5%, and LAK's 6%. But the only Ga and In among them, in GaO and InO, were 46 and 68% too small in HSE06, 30 and 44% in r²SCAN, and 10 and 12% in LAK. We found no measured coupling of a vacancy, or in a film.", "summary_of": "Hyperfine couplings", "density_g/cm³": 6.03, "cells": 3, "the standard deviation of the whole ESR pattern at charge 0 (with a neutral H atom or a hole on O), in mT": {"values": 6, "how_many_of_those_are_of_a_form_that": {"relaxes to another structure in HSE06, and ionises": 6}, "mean": {"r²SCAN": 17.5, "LAK": 17.3, "HSE06": 20.2}, "standard_deviation": {"r²SCAN": 2.2, "LAK": 2.1, "HSE06": 4.6}}, "¹H's isotropic coupling at an H that isn't a hydroxyl's at charge 0 (with a neutral H atom or a hole on O), in MHz": {"values": 6, "how_many_of_those_are_of_a_form_that": {"relaxes to another structure in HSE06, and ionises": 6}, "mean": {"r²SCAN": 784, "LAK": 772, "HSE06": 886}, "standard_deviation": {"r²SCAN": 159, "LAK": 162, "HSE06": 155}}, "⁶⁷Zn's isotropic coupling at the metal with the most spin at charge 0 (with a neutral H atom or a hole on O), in MHz": {"values": 6, "how_many_of_those_are_of_a_form_that": {"relaxes to another structure in HSE06, and ionises": 6}, "mean": {"r²SCAN": -32, "LAK": -33, "HSE06": -30}, "standard_deviation": {"r²SCAN": 24, "LAK": 23, "HSE06": 32}, "least": {"r²SCAN": -55, "LAK": -56}, "most": {"r²SCAN": -8, "LAK": -12, "HSE06": 4}}}